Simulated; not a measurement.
{"formula": "VAuGa", "space_group": "P2_1/m", "property": "magnetic ground state among collinear orders", "method": {"name": "r²SCAN", "program": "dft", "known_error": "On metals of V to Ni other than oxides and halides in our tests, it told rightly whether a magnet has a net moment or is an antiferromagnet in 82 of 96, made strong magnets' net moments 14% too large on average, and gave moments to 13 of 22 that have no magnetic order. Its competing phases and elements may have used any of our builds. Put on one zero, their energies agreed within 0.13 meV per atom in nine of ten, but about one magnetic run in fifty ended in another state."}, "notes": ["The moments are spins alone, and a site's is that within a sphere whose radius is about 0.4 of its atom's shortest bond.", "The values with spin–orbit coupling rest on a further run, with no atom moved and the spins started along c. All the others leave it out.", "Plain r²SCAN's moments in the antiferromagnetic metals that we tested were about right where the measured ones are large, but 1 to 2 μB too high where those are about 2 μB or less. Plain r²SCAN also gives moments, small or large, to many metals that have no magnetic order.", "r²SCAN's large moments on V made several metals' volumes over 5% too large in our tests."], "caution": "Some of these results are doubtful; see the notes after them.", "structure": {"cell": {"a": 4.055, "b": 3.621, "c": 6.55, "beta": 101.96}, "sites": [["V", "2e", 0.2458, 0.25, 0.498], ["Au", "2e", 0.8379, 0.25, 0.8292], ["Ga", "2e", 0.6566, 0.25, 0.1917]], "relaxed_in": "r²SCAN", "starting_structure": "a calculated one from the Alexandria database"}, "values": {"magnetic_order": "antiferromagnetic", "kind_of_order_is_decided_in_this_method": true, "net_moment_μB_per_formula_unit": 0.0, "site_moments_μB": {"V": [1.83, -1.83]}, "with_spin_orbit": {"sizes_of_spin_moments_μB": {"V": 1.81}}, "without_it_on_the_same_k_points": {"sizes_of_spin_moments_μB": {"V": 1.82}}, "list_of_orders": [{"order": "the ground state's order (spins opposed in all of the V–V pairs at 2.70 Å, all at 2.74 Å and none at 6.55 Å)", "energy_meV_per_magnetic_atom": -246}, {"order": "spins opposed in all of the V–V pairs at 2.70 Å, all at 2.74 Å and all at 6.55 Å", "energy_meV_per_magnetic_atom": -236}, {"order": "spins opposed in half of the V–V pairs at 2.70 Å, half at 2.74 Å and all at 6.55 Å (1.2 μB on V)", "energy_meV_per_magnetic_atom": -82}, {"order": "spins opposed in all of the V–V pairs at 2.70 Å, none at 2.74 Å and none at 6.55 Å (1.3 μB on V)", "energy_meV_per_magnetic_atom": -32}, {"order": "no moments", "energy_meV_per_magnetic_atom": 0}]}, "ground_state": {"method": "r²SCAN", "program": "dft", "energy_above_hull_meV_per_atom": 0}, "notes_on_the_results": {"notes": ["By their coarse meshes of k-points, the list's energies can be several meV off.", "Spins are opposed in all of the V–V pairs at 2.70 Å and in all at 2.74 Å. The spins form alternating (100) layers, 2.0 Å apart. Only some starts reach its moments, and DFT often gives such a metal moments that the real one lacks, so this one's may not be real.", "This is the lowest state found from 22 collinear starts. The list's distances and energies, per V, are from rougher runs with fewer k-points, on one structure close to the final one. With the two compared states relaxed and with the full k-points, this state lies 208 meV per V below the state without moments. The list leaves out further states, from −9.5 up."]}}